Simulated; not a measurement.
{"formula": "Ag8GeS6", "space_group": "Pna2_1", "property": "point defect", "of": {"defect": "Sb on Ge's site"}, "method": {"name": "DD-RSH-CAM supercell at one k-point, with the atoms held where r²SCAN left them after a search in PBEsol, and corrected for its size", "program": "VASP 6.6.1, with our DFT code for the band gap and the permittivities, and pydefect 0.10.1 for the correction", "known_error": "Seventeen donors' levels were 0.19 eV from measured ones on average, but the six deeper than 0.1 eV were 0.4 off and the worst 1.7."}, "notes": ["Charges from +1 to −1 were calculated, in a supercell of 120 atoms whose images lie 13.0 Å apart. There, at one mean-value k-point, away from Γ, VASP relaxed eleven defect structures with PBEsol, and then, with r²SCAN, the best at each charge that the defect held. A relaxation stops, often at its first step in the second functional, once it is predicted to gain under 4 meV more in the first or 8 meV in the second, and that gain is counted. One that runs out of steps may have up to 50 meV left. The size correction (after Kumagai and Oba) uses a static permittivity taken as 13.6 to 17.6 by axis. In our DFT code's perturbation theory with r²SCAN a polar vibration is too near zero in frequency to fix the permittivity, and that vibration is taken as real and very soft.", "Only the nearest neighbours are listed, so longer bonds may be left out.", "The remaining notes are on the crystal's structure and ground state.", "r²SCAN puts Cu's and Ag's filled d levels too high, so such a compound's gap is typically 0.6 to 1.1 eV too narrow, and can close."], "caution": "Some of these results are doubtful; see the notes after them.", "values": {"host_band_gap_eV": 1.76, "stable_charges": [1, 0], "further_charges_may_be_stable": true, "transition_levels": [{"charges": "+1/0", "above_valence_band_eV": null, "below_conduction_band_eV": null}]}, "structure": {"cell": {"a": 15.187, "b": 7.489, "c": 10.618}, "sites": [["Ag", "4a", 0.0137, 0.0175, 0], ["Ag", "4a", 0.059, 0.2337, 0.2236], ["Ag", "4a", 0.0683, 0.5725, 0.9048], ["Ag", "4a", 0.0911, 0.6064, 0.5825], ["Ag", "4a", 0.1324, 0.2698, 0.7582], ["Ag", "4a", 0.2234, 0.0057, 0.9714], ["Ag", "4a", 0.2305, 0.8765, 0.5755], ["Ag", "4a", 0.2407, 0.6353, 0.7945], ["Ge", "4a", 0.1234, 0.7317, 0.2372], ["S", "4a", 0.004, 0.7274, 0.1164], ["S", "4a", 0.1139, 0.8259, 0.7549], ["S", "4a", 0.1204, 0.2709, -0.0056], ["S", "4a", 0.1217, 0.4942, 0.3631], ["S", "4a", 0.1276, 0.9727, 0.3612], ["S", "4a", 0.2402, 0.7286, 0.1125]], "relaxed_in": "r²SCAN", "starting_structure": "a measured one from the Crystallography Open Database"}, "ground_state": {"method": "r²SCAN", "program": "our DFT code", "energy_above_hull_meV_per_atom": 0, "magnetic_order": "none"}, "notes_on_the_results": {"notes": ["VASP then ran DD-RSH-CAM on two of the defect's structures and on the perfect cell, with the atoms held. Those are the states that were stable in r²SCAN or might become so, and the hybrid hasn't tested any other charge. The valence-band top is the perfect cell's highest level, moved by r²SCAN's step from its k-point to the true top, and the gap of 1.8 eV is DD-RSH-CAM's by our DFT code. DD-RSH-CAM's share of exact exchange falls from 100% at short range to 12% at long range, which is the inverse of the crystal's electronic permittivity, and is half way between at 0.4 Å.", "As the Fermi level rises through the gap, the defect's charge goes from +1 to 0. (+1/0) isn't settled: at a charge of 0, the search for a trapped electron found only one that has at most a quarter of its orbital on any one atom, and whose depth this method can't give. Such a carrier can still be a small polaron that one atom shares with its neighbours. By r²SCAN or r²SCAN+rVV10, with the self-interaction taken out, most that we examined had over two thirds of their orbital on seven atoms. It isn't known whether the defect can turn negative.", "Counting from the valence-band top, the study from r²SCAN's energies, in HSE06's gap of 1.5 eV, has (+1/−1) unsettled at 1.39 eV. Not all of that study's levels are settled.", "At a charge of +1, it has 4 S at 2.35 to 2.38 Å, where Ge had 4 S at 2.22 Å."]}, "run_times": {"this_property": ["Our DFT code, r²SCAN DFPT permittivity and Born charges with their ground state (60 atoms, 24 k-points, 90-point k-mesh for the density and further k-points of its own for the field's response): 38 min on 32 vCPUs (Intel Xeon).", "Our DFT code, RPA@r²SCAN dielectric matrix at one q-point with its ground state (60 atoms, 2 k-points, 5,038 empty bands, 100 eV screening cutoff): 12 min on 16 vCPUs (AMD EPYC).", "Our DFT code, DD-RSH-CAM single point (60 atoms, 4 k-points): 12 min on 32 vCPUs (Intel Xeon).", "Our DFT code, r²SCAN single point (60 atoms, 12 k-points): 22 s on 16 vCPUs (AMD EPYC).", "Our DFT code, HSE06 single point (60 atoms, 4 k-points): 5.1 min on 32 vCPUs (AMD EPYC).", "Our DFT code, r²SCAN single point with band energies (60 atoms, 16 k-points, bands at 4 k-points): 32 s on 16 vCPUs (AMD EPYC).", "Our DFT code, r²SCAN DFPT Γ-point phonons, permittivity and Born charges with their ground state (60 atoms, 24 k-points, 90-point k-mesh for the density and further k-points of its own for the field's response): 20 min on 32 vCPUs (AMD EPYC).", "pydefect, finite-size charge corrections, 18 runs: 2 to 5 s each on 4 vCPUs, summing to 48 s.", "Its runs, timed or not, include those on the perfect crystal, and the semilocal search for the defect's structures."]}}